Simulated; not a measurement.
{"formula": "In2Se2S", "space_group": "C2/m", "property": "point defect", "of": {"defect": "interstitial S"}, "method": {"name": "HSE06 supercell at one k-point, with the atoms held where r²SCAN+rVV10 left them after a search in PBEsol, and corrected for its size", "program": "VASP 6.6.1, with our DFT code for the band gap and the permittivities, and pydefect 0.10.1 for the correction"}, "notes": ["Charges from +4 to −2 were calculated, in a supercell of 50 atoms whose images lie 10.4 Å apart. There, at one mean-value k-point, away from Γ, VASP relaxed 25 defect structures with PBEsol, and then, with r²SCAN+rVV10, the best at each charge that the defect held. A relaxation stops, often at its first step in the second functional, once it is predicted to gain under 4 meV more in the first or 8 meV in the second, and that gain is counted. One that runs out of steps may have up to 50 meV left. The size correction (after Kumagai and Oba) uses a static permittivity of 8.2 to 15.2 by axis.", "Only its likeliest places were calculated, so a lower one may have been missed. Only the nearest neighbours are listed, so longer bonds may be left out.", "The remaining notes are on the crystal's structure and ground state.", "The gap in r²SCAN+rVV10 is typically 20 to 30% too narrow, by our tests."], "caution": "Some of these results are doubtful; see the notes after them.", "values": {"host_band_gap_eV": 1.99, "stable_charges": null, "transition_levels": [{"charges": "+4/+2", "above_valence_band_eV": null, "below_conduction_band_eV": null}, {"charges": "+2/0", "above_valence_band_eV": null, "below_conduction_band_eV": null}]}, "structure": {"cell": {"a": 20.118, "b": 3.967, "c": 6.797, "beta": 88.14}, "sites": [["In", "4i", 0.1189, 0, 0.4444], ["In", "4i", 0.3357, 0, -0.0011], ["Se", "4i", 0.1009, 0, 0.8141], ["Se", "4i", 0.4396, 0, 0.7226], ["S", "4i", 0.2209, 0, 0.2099]], "relaxed_in": "r²SCAN+rVV10", "starting_structure": "a calculated one from the Alexandria database"}, "ground_state": {"method": "r²SCAN+rVV10", "program": "our DFT code", "energy_above_hull_meV_per_atom": 45, "magnetic_order": "none"}, "notes_on_the_results": {"notes": ["The perfect crystal gains by a distortion that a defect or a carrier set off in another calculation, so it is probably unstable at 0 K, and these numbers are for the undistorted form.", "VASP then ran HSE06 on five of the defect's structures and on the perfect cell, with the atoms held. Those are the states that were stable in r²SCAN or might become so, and the hybrid hasn't tested any other charge. The valence-band top is the perfect cell's highest level, moved by r²SCAN's step from its k-point to the true top, and the gap of 2.0 eV is HSE06's by our DFT code.", "As the Fermi level rises through the gap, the defect's charge seems to go from +4 to +2, then 0. (+4/+2) isn't settled: at a charge of +3, no state was found that holds its electron, but with a calculated band mass of 0.17 free-electron masses that would be bound too tightly for a hydrogen-like model. Whatever that state's energy, the charges +4 and +2 cross 0.10 eV above the valence-band top and 1.89 eV below the conduction-band bottom. The charge of +2 may not be stable at all, since the state at a charge of +3 may lie lower. (+2/0) isn't settled, and came out 0.57 eV above the valence-band top and 1.42 eV below the conduction-band bottom. It takes more than one electron at once, and there the charge +1 lies at most 0.57 eV higher (which is what a free hole adds to the charge of 0), so the size of any negative U isn't known. No negative state was found to be stable in the gap (though the crossing (0/−2) lies only 0.15 eV inside the conduction band).", "Counting from the valence-band top, the study from r²SCAN+rVV10's energies, in the same gap, has (+2/0) at 0.37 eV.", "At a charge of 0, it has 1 S at 2.01 Å. At a charge of +2, it has 2 S at 2.06 Å, and one S atom has moved 1.1 Å off its site. At a charge of +4, it has 3 S at 2.03 to 2.07 Å, and 2 S atoms have moved 1.1 to 1.2 Å towards it.", "At a charge of +4 and +3 at least one starting structure didn't settle, or rearranged the whole cell, and is left out. The search stops at a charge of +4, though the defect has more electrons to lose. So a level may be missing where the Fermi level is low. Not every starting structure settled in the search for a distortion that traps a hole at a charge of −2, so a lower state at a charge of −1 may have been missed.", "The remaining notes are on the crystal's structure and ground state.", "The crystal's relaxation moved far from the starting structure."], "on_the_method": {"known_error": "This sort of defect wasn't checked systematically, but donors' levels deeper than 0.1 eV were 0.3 eV from measured ones on average, and anion vacancies' 0.5 eV."}}, "run_times": {"this_property": ["Our DFT code, r²SCAN single point, 2 runs (10 atoms): 8 s (36 k-points) and 16 s (144 k-points) on 4 vCPUs (AMD EPYC).", "Our DFT code, r²SCAN single point with band energies (10 atoms, 36 k-points, bands at 99 k-points): 9 s on 16 vCPUs (AMD EPYC).", "Our DFT code, r²SCAN single point with band energies, 2 runs (10 atoms, 36 k-points): 8 s (bands at 15 k-points) and 17 s (bands at 59 k-points) on 4 vCPUs (AMD EPYC).", "Our DFT code, HSE06 single point with band energies (10 atoms, 36 k-points, bands at 6 k-points): 94 s on 16 vCPUs (Intel Xeon).", "Our DFT code, r²SCAN single point with band energies (10 atoms, 100 k-points, bands at 4 k-points): 13 s on 4 vCPUs (Intel Xeon).", "Our DFT code, r²SCAN DFPT Γ-point phonons, permittivity and Born charges with their ground state (10 atoms, 60 k-points, 240-point k-mesh for the density and further k-points of its own for the field's response): 96 s on 16 vCPUs (Intel Xeon).", "pydefect, finite-size charge corrections, 33 runs: 2 to 4 s each on 4 vCPUs, summing to 85 s.", "Its runs, timed or not, include those on the perfect crystal, and the semilocal search for the defect's structures."]}}